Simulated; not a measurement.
{"formula": "Tl2PdI2Br2", "space_group": "Pmm2", "property": "effective masses", "method": {"name": "r²SCAN+rVV10 without spin–orbit coupling or phonons, as the bare bands' conductivity masses, averaged over each edge's carriers at 300 K", "program": "The DFT code and BoltzTraP2 26.3.1"}, "notes": ["A carrier's mass is the harmonic mean over directions.", "The distance to the next band is the least at one k-point, among the states within 0.1 eV of the edge.", "Spin–orbit coupling on its heavy atoms can change the masses markedly.", "Coordinates of k are in the reciprocal axes of the conventional cell."], "caution": "Some of these results are doubtful; see the notes after them.", "values": {"electron_mass_mₑ": 0.62, "electron_masses_by_direction_mₑ": {"along b": 0.44, "along c": 0.44, "along a": 3.1}, "electron_density_of_states_mass_mₑ": 0.79, "effective_density_of_conduction_states_at_300_K_per_cm3": 1.8e+19, "conduction_bottom_at": "zone-boundary point k = (0, 0.5, 0.5)", "distance_to_the_next_conduction_band_eV": 2.82, "hole_mass_mₑ": 0.54, "hole_masses_by_direction_mₑ": {"along a": 0.38, "along b": 0.69, "along c": 0.69}, "hole_density_of_states_mass_mₑ": 0.51, "effective_density_of_valence_states_at_300_K_per_cm3": 9.1e+18, "valence_top_at": "Γ", "distance_to_the_next_valence_band_eV": 0.21}, "structure": {"cell": {"a": 4.346, "b": 7.659, "c": 7.642}, "sites": [["Tl", "1a", 0, 0, 0], ["Tl", "1b", 0, 0.5, 0.4511], ["Pd", "1c", 0.5, 0, 0.4744], ["I", "2h", 0.5, 0.2401, 0.7149], ["Br", "2h", 0.5, 0.2297, 0.2442]], "relaxed_in": "r²SCAN+rVV10", "starting_structure": "a calculated one from the Open Quantum Materials Database"}, "ground_state": {"method": "r²SCAN+rVV10", "program": "dft", "energy_above_hull_meV_per_atom": 57, "magnetic_order": "none"}, "notes_on_the_results": {"notes": ["The gap of these bands, 0.63 eV, is well under HSE06's with spin–orbit coupling, 1.21, so their edges may be other states than the real ones, or have other shapes.", "The remaining notes are on the crystal's structure and ground state.", "In our tests on compounds of Rh, Ir, Pd, Pt or Au with oxygen or a halogen, so narrow a gap in r²SCAN+rVV10 was typically 45 to 65% narrower than HSE06's, which may itself be too wide."], "on_the_method": {"known_error": "These bands' gap is far from HSE06's, which our tests don't cover, and a light band's mass can then be off by a factor of two or more."}}, "run_times": {"this_property": ["r²SCAN+rVV10 single point with band energies (7 atoms, 90 k-points, bands at 48 k-points): 25 s on 4 vCPUs (Intel Xeon).", "r²SCAN+rVV10 single point with band energies, 5 runs (7 atoms, 90 k-points): from 7 s (bands at 200 k-points) to 21 s (bands at 320 k-points) on 16 vCPUs, summing to 68 s.", "BoltzTraP2, band interpolation and Boltzmann transport (7 atoms, 4 bands, 575 irreducible k-points): 17 s on 4 vCPUs (AMD EPYC).", "Together these used 21 vCPU-minutes."]}}